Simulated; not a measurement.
{"formula": "Al2GeBr8", "space_group": "C2/m", "property": "spin–orbit splittings at the band edges", "method": {"name": "r²SCAN with spin–orbit coupling", "program": "dft", "known_error": "In our tests on 11 semiconductors with no atom heavier than tellurium, r²SCAN's split-off energies were typically 5% under the measured ones (in Carrier and Wei, arXiv:cond-mat/0403409), while its gaps are usually too narrow, and its spin splittings have had only one test against measurement (Sakano et al., arXiv:1205.3005)."}, "notes": ["The bands, and so the gap, were made self-consistent with spin–orbit coupling, with no atom moved.", "The crystal has an inversion, which with time reversal keeps every level twofold, so no band's spins are split.", "Coordinates of k are in the reciprocal axes of the conventional cell.", "The remaining notes are on the crystal's structure and ground state.", "The gap of a halide in r²SCAN+rVV10 is typically 25 to 35% too narrow, by our tests."], "caution": "The crystal's structure or ground state is in some doubt; see the notes after the results.", "values": {"r²SCAN_gap_without_the_coupling_eV": 3.68, "r²SCAN_gap_with_the_coupling_eV": 3.63, "valence_top_at": "near k = (1, 0.25, −0.5)", "conduction_bottom_at": "zone-boundary point k = (0, 0, 0.5)", "valence_spin_splitting_meV": 0, "valence_spin_splitting_coefficient_α_eV_Å": 0, "conduction_spin_splitting_meV": 0, "conduction_spin_splitting_coefficient_α_eV_Å": 0}, "structure": {"cell": {"a": 13.546, "b": 8.077, "c": 6.407, "beta": 94.47}, "sites": [["Al", "4i", 0.1807, 0, 0.6294], ["Ge", "2a", 0, 0, 0], ["Br", "4i", 0.1771, 0, 0.2654], ["Br", "4i", 0.3418, 0, 0.7522], ["Br", "8j", 0.0927, 0.2267, 0.7466]], "relaxed_in": "r²SCAN+rVV10", "starting_structure": "a calculated one from the Open Quantum Materials Database"}, "ground_state": {"method": "r²SCAN+rVV10", "program": "dft", "energy_above_hull_meV_per_atom": 11, "magnetic_order": "none"}, "notes_on_the_results": {"notes": ["Without the coupling, neither edge is a threefold level that lies clear of the other bands, so no split-off energy is given.", "The remaining notes are on the crystal's structure and ground state.", "The crystal's relaxation moved far from the starting structure.", "The crystal lies 11 meV per atom above another structure of this formula, one built by analogy with a form of Al₂VCl₈, in space group C2/c."]}, "run_times": {"this_property": ["r²SCAN single point, 2 runs (11 atoms): 12 s (30 k-points) and 22 s (120 k-points) on 4 vCPUs (Intel Xeon).", "r²SCAN single point with band energies, 2 runs (11 atoms, 30 k-points): 7 s (bands at 52 k-points) and 12 s (bands at 68 k-points) on 16 vCPUs (Intel Xeon).", "r²SCAN+SOC single point with band energies (11 atoms, 30 k-points, with a search for the band edges over many further k-points): 7 s on 16 vCPUs (AMD EPYC).", "Together these used 9.2 vCPU-minutes."]}}